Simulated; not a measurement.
{"formula": "MoN2", "space_group": "P6_3/mmc", "property": "self-trapping of a carrier as a small polaron", "of": {"carrier": "electron"}, "method": {"name": "r²SCAN supercell at one k-point, searched from several distortions in PBEsol, with the carrier's self-interaction avoided by taking its energy from an orbital of the distorted, neutral cell and its forces from a run with a twentieth of it", "program": "VASP 6.6.1, with our DFT code for the permittivities", "known_error": "In 34 cases in oxides and halides, of which only three were free holes, it agreed with measurement on whether a carrier traps itself."}, "notes": ["A starting distortion around a single atom was calculated for Mo, and for no other element.", "The remaining notes are on the crystal's structure and ground state.", "The gap in r²SCAN is typically 20 to 30% too narrow, by our tests."], "structure": {"cell": {"a": 2.912, "c": 7.715}, "sites": [["Mo", "2c", "1/3", "2/3", 0.25], ["N", "4e", 0, 0, 0.0893]], "relaxed_in": "r²SCAN", "starting_structure": "a calculated one from the Open Quantum Materials Database"}, "values": {"trapping_energy_eV": 0.0}, "ground_state": {"method": "r²SCAN", "program": "our DFT code", "energy_above_hull_meV_per_atom": 32, "magnetic_order": "none"}, "notes_on_the_results": {"notes": ["The supercell has 72 atoms, and its images lie 9.7 Å apart. In that cell, at one mean-value k-point, away from Γ, VASP relaxed three starting distortions with PBEsol, in which none bound the electron, and then the likeliest of them with r²SCAN. In r²SCAN, at that k-point, the undistorted cell's lowest empty orbital is 76% on Mo and 24% on N, counting only what lies within spheres about the atoms, which would miss much of it if it is s-like.", "No self-trapped electron was found. From the likeliest starting structure it spread too far to count as localised in both functionals, even when the forces that it exerts on the atoms were artificially increased. So the trapping energy is given as 0. A large polaron, wider than the cell, isn't ruled out."]}, "run_times": {"this_property": ["Our DFT code, r²SCAN single point (6 atoms, 192 k-points): 5 s on 4 vCPUs (AMD EPYC).", "Our DFT code, r²SCAN DFPT Γ-point phonons, permittivity and Born charges with their ground state (6 atoms, 484 k-points, further k-points of its own for the field's response): 13 s on 16 vCPUs (AMD EPYC)."]}}